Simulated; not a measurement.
{"formula": "C5H9N3O", "space_group": "P2_1/c", "property": "refractive index and optical absorption", "method": {"name": "r²SCAN+rVV10 by independent particles, moved to HSE06's gap, without excitons, local fields, phonons or spin–orbit coupling", "program": "dft", "known_error": "In our tests on three crystals of molecules or rare-gas atoms the refractive index was 6 to 9% too high, partly because their relaxed cells are denser than the measured ones."}, "notes": ["Local fields, which are strong in a molecule or a molecular ion, would lower the index most along its bonds, and can halve the birefringence, though they hardly changed a carbonate's.", "The onsets rest on HSE06's gap, which is too narrow in such crystals, and leave out excitons, which lower a real edge and so take back much of that error, or reverse it. In our two tests, that gap lay 0.3 and 0.4 eV above the measured edge of absorption.", "The remaining notes are on the crystal's structure and ground state.", "In a crystal of molecules, the gap in r²SCAN+rVV10 was typically 35 to 45% narrower than by G₀W₀ in our tests."], "structure": {"cell": {"a": 8.757, "b": 5.334, "c": 14.185, "beta": 120.55}, "sites": [["C", "4e", 0.051, 0.0985, 0.1601], ["C", "4e", 0.0743, 0.2383, 0.591], ["C", "4e", 0.1762, 0.1765, 0.2654], ["C", "4e", 0.3966, 0.5267, 0.3417], ["C", "4e", 0.4183, 0.5742, 0.6172], ["H", "4e", 0.0043, 0.2355, 0.5026], ["H", "4e", 0.0374, 0.0599, 0.8619], ["H", "4e", 0.1449, 0.5581, 0.8652], ["H", "4e", 0.3442, 0.0769, 0.4219], ["H", "4e", 0.3233, 0.0486, 0.0513], ["H", "4e", 0.3296, 0.5826, 0.1001], ["H", "4e", 0.3669, 0.5304, 0.4078], ["H", "4e", 0.3858, 0.7181, 0.3118], ["H", "4e", 0.3873, 0.5661, 0.683], ["O", "4e", 0.4068, 0.6761, 0.0799], ["N", "4e", 0.2013, 0.0702, 0.647], ["N", "4e", 0.2131, 0.0973, 0.3671], ["N", "4e", 0.2608, 0.123, 0.7543]], "relaxed_in": "r²SCAN+rVV10", "starting_structure": "a measured one from the Crystallography Open Database"}, "values": {"refractive_index_at_long_wavelengths": 1.7, "electronic_permittivity": 2.88, "refractive_index_at_589_nm": 1.72, "refractive_index_at_589_nm_by_polarisation": {"at 7° from a": 1.66, "along b": 1.71, "nearly perpendicular to the ab plane": 1.8}, "birefringence_at_long_wavelengths": 0.123, "birefringence_at_589_nm": 0.134, "abbe_number": 38, "onset_of_direct_absorption_at_1_per_μm_eV": 5.49, "onset_above_band_gap_eV": 0.01, "onset_of_direct_absorption_at_10_per_μm_eV": 5.54, "direct_absorption_at_589_nm_per_μm": 0, "efficiency_of_an_ideal_solar_cell_0.5_μm_thick_by_direct_absorption_percent": 0.0}, "ground_state": {"method": "r²SCAN+rVV10", "program": "dft", "energy_above_hull_meV_per_atom": 201, "magnetic_order": "none"}, "notes_on_the_results": {"notes": ["Every transition is moved up by 0.95 eV, which makes the least direct gap 5.48 eV, as in HSE06. That is also its band gap.", "The transition across r²SCAN+rVV10's least direct gap, at Γ, is forbidden or nearly so: its Kane energy 2|p|²/m is under 0.01 eV. The first transition at that point whose mean Kane energy is 1 eV or more lies 0.14 eV higher. But absorption is strong just above that gap, so the transition across the least direct gap doesn't describe the edge.", "Some polarisation reaches 1 per μm at 5.48 eV, and at 5.60 eV all of them do, a spread of 0.12 eV. The first polarisation lies along b and the last at 50° from a, 90° apart.", "Up to 12 eV, the mean ε₂, smoothed by 0.1 eV, has peaks of 3.6 at 5.8 eV, 4.1 at 6.7 eV and 2.1 at 7.8 eV.", "The remaining notes are on the crystal's structure and ground state.", "Its volume ends 8% smaller than in the measured structure from which it began. The calculation leaves out thermal and zero-point expansion.", "Another structure of this formula, in space group P2_1/c too, made of separate C₅H₉ON₃ molecules whose atoms are bonded differently, lies 10 meV per atom below the crystal."]}, "run_times": {"this_property": ["HSE06 single point with band energies (72 atoms, 12 k-points, bands at 7 k-points): 21 s on 16 vCPUs (AMD EPYC).", "r²SCAN+rVV10 single point with independent-particle optics (72 atoms, 36 k-points, 18-point k-mesh for the optics, 253 bands, k·p interpolation between the k-points): 25 s on 16 vCPUs (AMD EPYC).", "r²SCAN+rVV10 single point with independent-particle optics (72 atoms, 36 k-points, 1 k-point for the optics, 108 empty bands): 19 s on 16 vCPUs (AMD EPYC).", "Together these used 17 vCPU-minutes."]}}